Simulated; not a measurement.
{"material": "amorphous SiO₂", "defect": "Au in place of Si", "method": "These results are calculated by density functional theory, in the hybrid HSE06 unless a key names another functional. The film is modelled by 6 periodic cells, with no surface, which were chosen from 12 for a low energy, a wide gap and few dangling bonds. First the learned potential PET-MAD-S 1.6 quenched them from the melt at about 80 K/ps, with springs to keep hot anions from pairing. r²SCAN then aged each by keeping whichever of over 100 local disturbances lowered it, and r²SCAN+rVV10 relaxed it to zero stress. Plain r²SCAN then relaxed its atoms once more. Each site is a random Si atom of a cell. The film only relaxes about the defect, and isn't melted or annealed with it, so an impurity that was there during growth may be bonded otherwise. Our plane-wave PAW DFT code relaxed each charge at fixed volume and spin, first in r²SCAN (500 eV) from distorted starts and from the neighbouring charges' structures, and then in HSE06 (450 eV) from the best of those, at the k-point (¼, ¼, ¼), with Γ too for the band edges. Spin–orbit coupling and zero-point motion are left out. Charged cells have Kumagai and Oba's correction, and vertical levels that of Gake et al., both in our own code, with the film's dielectric constants from perturbation theory in r²SCAN, at Γ in one to three of its cells.", "known_error": "In our tests, mostly on vacancies, H and main-group guests in oxides and nitrides, a site's thermodynamic level in HSE06 moved by 0.05 eV in VASP at the same structures (root mean square), by 0.2 in a cell four times as large, and by 0.2 with 60% more starts, which moved a mean of six sites by 0.1. Most hardly moved, and a few by 1 eV or more. Those starts moved HSE06's vertical levels by 0.4 eV, and formation energies in both HSE06 and r²SCAN by 0.2, apart from two sites in Si₃N₄. Where we compared them, HSE06's gaps of such cells lay from about 1.5 eV under measured ones (SiO₂ and AlN) to about 1 over (Nb₂O₅), so whether a level near an edge is in a real film's gap isn't settled.", "check_against_measurements": "In HSE06, eleven vertical levels in amorphous oxides were 0.9 eV from measured absorption, photoemission and detrapping energies (root mean square), which misses our bar of 0.6, though an absorption also has the attraction that these leave out. The error in a change was 1.2 eV, against 2.1 for predicting none. HSE06's thermodynamic levels in two silicate glasses failed against redox potentials in melts: under 80% of pairs were in order, and changes were worse than predicting none. A melt compensates each charge and these cells don't, and the errors follow the defect's charge, by about 1 eV for each unit.", "warnings": ["Some of these results are doubtful; see the notes after them."], "definitions": "A level is the Fermi level at which two relaxed charges are equal in energy, whatever barrier lies between them. A vertical level keeps the atoms of its first charge, and has no attraction between electron and hole. Each method's edges are its own highest filled and lowest empty levels of the same cell with nothing added. They can be tail states, and they and the film's own traps can lie on the miscoordinated atoms that a fast quench leaves. U is the level at which a charge gains an electron less that at which it loses one. It is given only at sites where every carrier is on or beside the defect, and the spin on the Au changes in both steps with no bond between anions made or broken, so its mean needn't be the difference of the mean levels. A carrier counts as spread if under about half of it lies in a sphere of 15 atoms' volume. So small a cell can't hold a shallow, hydrogen-like state. A state with no unpaired electron is spin-restricted. Each method has its own state of each charge, which is the lowest that it found, except that one with a spread carrier has to be 0.7 eV lower to count, and one with a carrier trapped elsewhere 0.5 eV. Charges that weren't tried can be lower, as the film itself can trap further carriers. A bond is any contact within 0.45 Å of the covalent radii's sum that no third atom bridges at over 80°. Formation energies have the Fermi level at the method's own valence edge, and exchange atoms with fcc Au and Si. They leave out what the glass itself gained, where undoing the defect shows a gain. If the Au held all the change, its formal valence would be the charge plus 4. An atom's spin or share is that in its Voronoi cell.", "charges_tried": ["0", "−1", "−2"], "charges_left_out_as_too_large_for_the_cell": ["−3"], "site": "4 of 6", "place_angstrom": [1.66, 4.98, 10.49], "bonds_of_the_Si_that_was_there_in_r2scan": "O at 1.60, O at 1.61, O at 1.61, O at 1.65 Å", "the_host_cells_atoms_by_number_of_bonds_in_r2scan": {"O": {"2": 72}, "Si": {"4": 36}}, "structure_before_relaxing_made_from_the_r2scan_host": {"lattice_angstrom": [[11.41, 0.223, 0.147], [0.223, 12.046, -0.093], [0.147, -0.094, 12.041]], "positions_angstrom": {"O1": [6.45, 6.72, 9.76], "O2": [2.23, 5.91, 9.3], "O3": [4.02, 2.93, 5.45], "O4": [10.4, 8.56, 7.47], "O5": [5.74, 7.65, 3.22], "O6": [7.11, 5.96, 4.76], "O7": [0.32, 7.21, 5.34], "O8": [8.82, 6.35, 10.98], "O9": [1.37, 2.46, 5.57], "O10": [2.19, 7.84, 0.59], "O11": [10.82, 7.59, 9.81], "O12": [8.54, 3.82, 3.38], "O13": [9.56, 9.75, 0.67], "O14": [0.62, 6.13, 2.06], "O15": [2.11, 3.49, 10.1], "O16": [2.99, 0.72, 0.73], "O17": [9.32, 1.79, 11.4], "O18": [7.53, 3.39, 10.34], "O19": [2.1, 5.39, -0.1], "O20": [8.38, 8.29, 9.2], "O21": [4.98, 0.57, 4.84], "O22": [0.73, 9.84, 1.33], "O23": [10.17, 10.09, 9.67], "O24": [11.16, 5.97, 7.54], "O25": [3.62, 11.52, 2.97], "O26": [10.0, 3.88, 6.52], "O27": [7.49, 8.54, 4.92], "O28": [10.43, 8.42, 2.69], "O29": [8.2, 3.86, 0.78], "O30": [3.13, 5.92, 2.19], "O31": [2.86, -0.24, 10.22], "O32": [2.95, 11.1, 7.57], "O33": [11.42, 5.29, 10.76], "O34": [10.65, 7.32, 0.34], "O35": [8.27, 2.16, 5.46], "O36": [7.47, 8.48, 11.68], "O37": [3.11, 10.21, 0.08], "O38": [9.35, 5.94, 2.15], "O39": [6.85, 1.59, 12.06], "O40": [8.44, 2.44, 8.03], "O41": [0.8, 11.22, 8.96], "O42": [5.89, 10.27, 3.75], "O43": [2.76, 7.3, 4.4], "O44": [5.35, 11.64, 11.32], "O45": [9.19, 6.81, 5.99], "O46": [11.1, 11.71, 11.49], "O47": [2.26, 4.69, 4.49], "O48": [6.73, 4.58, 8.16], "O49": [2.59, 4.38, 7.09], "O50": [1.54, 11.88, 5.49], "O51": [7.61, 9.15, 2.22], "O52": [5.39, 0.44, 1.81], "O53": [3.8, 2.08, 2.99], "O54": [6.28, 2.6, 3.87], "O55": [11.81, 1.99, 10.95], "O56": [10.29, 11.2, 2.79], "O57": [11.46, 3.49, 8.66], "O58": [3.84, 10.42, 5.31], "O59": [6.74, 5.4, 2.25], "O60": [1.11, 9.35, 10.81], "O61": [11.14, 1.33, 4.03], "O62": [2.44, 7.03, 6.97], "O63": [10.72, 1.42, 1.46], "O64": [1.68, 9.3, 5.96], "O65": [4.7, 5.42, 4.09], "O66": [1.8, 1.4, 8.53], "O67": [9.22, 4.8, 8.84], "O68": [4.54, 5.96, 8.07], "O69": [8.6, 1.27, 3.06], "O70": [7.46, 11.13, 0.4], "O71": [6.77, 7.05, 7.12], "O72": [10.57, 1.37, 6.57], "Si73": [7.89, 2.45, 3.93], "Si74": [8.23, 4.77, 2.11], "Si75": [3.82, 0.72, 2.11], "Si76": [6.12, 0.23, 0.39], "Si77": [1.97, 6.35, 1.17], "Si78": [8.0, 2.65, 11.69], "Si79": [2.95, 5.78, 7.85], "Si80": [3.76, 11.54, 11.54], "Si81": [0.41, 1.15, 5.37], "Si82": [2.25, 11.88, 8.77], "Si83": [7.95, 3.77, 8.85], "Si84": [1.83, 7.72, 5.65], "Si85": [2.46, 10.69, 6.08], "Si86": [10.61, 7.2, 6.61], "Si87": [1.05, 2.46, 9.49], "Si88": [10.56, 6.99, 1.92], "Si89": [4.66, 11.19, 4.19], "Si90": [10.52, 4.55, 7.9], "Si91": [2.54, 3.59, 5.66], "Si92": [7.95, 9.63, 0.71], "Si93": [9.93, 8.66, 9.0], "Si94": [10.43, 6.55, 10.97], "Si95": [10.15, 0.79, 2.86], "Si96": [11.5, 10.68, 10.33], "Si97": [10.6, 9.87, 1.92], "Si98": [6.05, 6.09, 3.54], "Si99": [10.74, 1.23, 11.89], "Si100": [1.75, 9.32, 0.18], "Si101": [3.17, 5.84, 3.8], "Si102": [6.7, 8.92, 3.54], "Si103": [7.73, 7.46, 10.43], "Si104": [4.8, 2.09, 4.31], "Si105": [9.32, 2.41, 6.65], "Si106": [7.63, 7.13, 5.74], "Si107": [6.13, 6.09, 8.27], "Au108": [1.66, 4.98, 10.49]}}, "gap_in_hse06_ev": 7.47, "gap_in_r2scan_ev": 6.37, "levels": [{"charges": "0/−1", "above_valence_edge_in_hse06_ev": 2.22, "below_conduction_edge_in_hse06_ev": 5.25, "above_valence_edge_in_r2scan_ev": 1.41, "notes_on_hse06": ["Here a carrier lies mainly on the film's atoms beyond the defect's first neighbours at charge 0, in a trap that the film has anyway or that the defect made."]}, {"charges": "−1/−2", "above_valence_edge_in_hse06_ev": 5.09, "below_conduction_edge_in_hse06_ev": 2.38, "above_valence_edge_in_r2scan_ev": 4.27}], "vertical_levels": [{"from_charge": "−1", "to_charge": "−2", "above_valence_edge_in_hse06_ev": 6.75, "below_conduction_edge_in_hse06_ev": 0.72}, {"from_charge": "−2", "to_charge": "−1", "above_valence_edge_in_hse06_ev": 3.51, "below_conduction_edge_in_hse06_ev": 3.96}], "states_in_hse06": [{"charge": "0", "unpaired_electrons": 1, "carriers": "some trapped elsewhere in the film", "lowest_of_the_charges_tried_at_fermi_levels": "below 2.22 eV", "formation_energy_in_r2scan_ev": 11.89, "bonds_of_the_added_Au": "O at 1.91, O at 1.92, O at 1.95, O at 2.24 Å", "atoms_with_most_spin": [{"atom": "O33", "spin": 0.87, "from_the_added_atom_angstrom": 3.1, "bonds": "Si at 1.64 Å"}], "other_minima": [{"uncorrected_energy_over_this_in_hse06_ev": 0.85, "unpaired_electrons": 1, "carriers": "on or beside the defect"}], "unpaired_electrons_tried_in_either_method": [1, 3], "starts": {"HSE06": 4, "r²SCAN": 22}, "largest_force_ev_per_angstrom": 0.029, "relaxed_positions_of_atoms_that_moved_over_0.15_angstrom": {"O1": [6.2, 6.9, 9.63], "O2": [2.47, 6.2, 9.04], "O3": [4.02, 3.01, 5.24], "O4": [10.26, 8.46, 7.56], "O5": [5.89, 7.72, 3.17], "O8": [8.36, 6.41, 11.04], "O9": [1.39, 2.52, 5.41], "O10": [1.86, 7.24, 0.04], "O11": [10.52, 7.4, 9.92], "O12": [8.46, 3.68, 3.37], "O13": [9.52, 9.65, 0.54], "O14": [0.41, 6.2, 2.27], "O15": [2.47, 3.59, 10.06], "O16": [2.94, 0.23, 0.85], "O19": [1.56, 4.71, 0.43], "O20": [8.22, 8.43, 9.29], "O21": [4.89, 0.53, 5.01], "O22": [0.7, 9.29, 1.18], "O25": [3.82, 11.24, 3.06], "O26": [10.14, 3.89, 6.6], "O27": [7.75, 8.47, 4.82], "O28": [10.16, 8.37, 2.65], "O29": [8.0, 3.73, 0.81], "O30": [3.0, 6.11, 2.15], "O31": [2.72, -0.5, 10.36], "O33": [10.59, 4.87, 11.02], "O34": [10.43, 7.05, 0.39], "O36": [7.2, 8.59, 11.7], "O37": [3.07, 9.72, -0.03], "O38": [9.14, 5.84, 2.24], "O39": [6.73, 1.51, 11.83], "O42": [6.08, 10.27, 4.08], "O43": [2.6, 7.52, 4.23], "O44": [5.29, 11.36, 11.31], "O45": [9.27, 6.66, 5.96], "O47": [2.23, 4.82, 4.4], "O48": [6.94, 4.73, 8.19], "O50": [1.7, 11.95, 5.52], "O51": [7.58, 9.4, 2.19], "O52": [5.44, 0.3, 1.71], "O53": [3.82, 1.82, 2.96], "O54": [6.3, 2.34, 3.87], "O55": [11.87, 2.15, 11.06], "O56": [10.47, 11.1, 2.59], "O57": [11.67, 3.59, 8.75], "O58": [3.9, 10.32, 5.47], "O59": [6.58, 5.28, 2.32], "O60": [1.04, 9.26, 10.62], "O61": [11.25, 1.18, 3.99], "O62": [2.63, 7.05, 6.71], "O65": [4.61, 5.69, 4.11], "O66": [1.95, 1.44, 8.78], "O67": [9.4, 4.8, 8.95], "O68": [4.7, 5.85, 7.68], "O69": [8.69, 1.1, 3.15], "O70": [7.56, 11.21, 0.21], "O71": [6.92, 7.15, 7.08], "Si73": [7.92, 2.29, 3.97], "Si74": [8.05, 4.63, 2.14], "Si75": [3.88, 0.42, 2.14], "Si76": [6.08, 0.15, 0.25], "Si77": [1.67, 6.05, 1.28], "Si79": [3.09, 5.81, 7.63], "Si80": [3.7, 11.14, 11.59], "Si87": [1.24, 2.62, 9.65], "Si88": [10.33, 6.89, 1.99], "Si89": [4.75, 11.09, 4.38], "Si90": [10.69, 4.57, 7.97], "Si91": [2.55, 3.66, 5.51], "Si93": [9.8, 8.6, 9.09], "Si94": [9.97, 6.39, 11.05], "Si97": [10.56, 9.7, 1.79], "Si100": [1.65, 8.91, -0.07], "Si101": [3.08, 6.04, 3.76], "Si102": [6.85, 8.97, 3.56], "Si103": [7.42, 7.6, 10.43], "Si107": [6.18, 6.17, 8.15], "Au108": [2.19, 5.36, 10.74]}}, {"charge": "−1", "unpaired_electrons": 0, "carriers": "on or beside the defect", "lowest_of_the_charges_tried_at_fermi_levels": "above 2.22 eV and below 5.09 eV", "formation_energy_in_r2scan_ev": 13.3, "correction_included_in_hse06_ev": 0.17, "bonds_of_the_added_Au": "O at 1.92, O at 1.95, O at 1.99, O at 2.05 Å", "unpaired_electrons_tried_in_either_method": [0, 2], "starts": {"HSE06": 1, "r²SCAN": 19}, "largest_force_ev_per_angstrom": 0.045, "relaxed_positions_of_atoms_that_moved_over_0.15_angstrom": {"O1": [6.21, 7.04, 9.68], "O2": [0.36, 3.86, 8.79], "O3": [4.21, 2.83, 5.44], "O5": [5.8, 7.55, 3.04], "O7": [0.41, 7.46, 5.43], "O8": [8.45, 6.4, 11.0], "O9": [1.6, 2.21, 5.53], "O11": [10.61, 7.33, 9.85], "O12": [8.71, 3.82, 3.5], "O13": [9.53, 9.91, 0.66], "O14": [0.52, 6.28, 1.97], "O15": [2.92, 5.15, 9.43], "O17": [9.22, 1.58, 11.54], "O20": [8.31, 8.41, 9.27], "O21": [5.18, 0.49, 4.76], "O23": [10.26, 9.99, 9.77], "O24": [11.03, 6.1, 7.42], "O25": [3.54, 11.67, 3.07], "O26": [10.33, 3.71, 6.72], "O27": [7.34, 8.62, 4.84], "O29": [8.3, 3.76, 0.87], "O30": [3.0, 6.03, 2.28], "O31": [2.75, -0.04, 10.29], "O32": [3.09, 11.38, 7.6], "O33": [10.81, 5.02, 11.28], "O34": [10.3, 7.44, 0.35], "O35": [8.65, 2.11, 5.6], "O36": [7.34, 8.65, 11.68], "O39": [6.73, 1.69, 12.09], "O40": [8.13, 2.61, 7.86], "O42": [5.65, 10.15, 3.51], "O43": [2.87, 7.1, 4.73], "O45": [9.23, 7.07, 5.75], "O46": [11.31, 11.76, 11.4], "O47": [2.34, 4.49, 4.42], "O48": [6.7, 4.77, 8.39], "O49": [2.73, 4.21, 6.98], "O50": [1.6, 11.62, 5.44], "O53": [4.07, 2.15, 2.98], "O54": [6.54, 2.55, 4.04], "O55": [11.66, 2.2, 10.94], "O57": [10.28, 2.0, 8.65], "O58": [3.98, 10.45, 5.39], "O59": [6.78, 5.22, 2.3], "O61": [11.42, 1.25, 3.93], "O62": [2.21, 6.75, 7.29], "O64": [2.08, 9.16, 6.39], "O66": [1.58, 1.52, 8.58], "O68": [4.61, 6.08, 7.71], "O69": [8.79, 1.28, 3.15], "O70": [7.45, 11.25, 0.3], "O71": [6.93, 7.13, 7.12], "O72": [10.72, 1.15, 6.45], "Si73": [8.17, 2.42, 4.14], "Si74": [8.31, 4.67, 2.2], "Si79": [3.1, 5.52, 7.88], "Si81": [0.55, 0.97, 5.31], "Si82": [2.22, 12.03, 8.78], "Si84": [1.94, 7.62, 5.96], "Si85": [2.63, 10.66, 6.22], "Si86": [10.58, 7.37, 6.55], "Si87": [0.23, 2.19, 9.17], "Si91": [2.69, 3.4, 5.59], "Si94": [10.07, 6.44, 11.11], "Si95": [10.3, 0.78, 2.86], "Si102": [6.61, 8.9, 3.4], "Si103": [7.52, 7.62, 10.44], "Si104": [5.04, 2.04, 4.32], "Si105": [9.57, 2.25, 7.01], "Si107": [6.12, 6.25, 8.23], "Au108": [1.24, 4.85, 10.36]}}, {"charge": "−2", "unpaired_electrons": 1, "carriers": "on or beside the defect", "lowest_of_the_charges_tried_at_fermi_levels": "above 5.09 eV", "formation_energy_in_r2scan_ev": 17.57, "correction_included_in_hse06_ev": 1.17, "bonds_of_the_added_Au": "O at 2.02, O at 2.08, O at 2.11, O at 2.44 Å", "atoms_with_most_spin": [{"atom": "Au108", "spin": 0.56}, {"atom": "O19", "spin": 0.22, "from_the_added_atom_angstrom": 2.1, "bonds": "Si at 1.57, Au at 2.11 Å"}], "unpaired_electrons_tried_in_either_method": [1], "starts": {"HSE06": 1, "r²SCAN": 24}, "largest_force_ev_per_angstrom": 0.017, "relaxed_positions_of_atoms_that_moved_over_0.15_angstrom": {"O1": [6.18, 7.12, 9.65], "O2": [0.3, 3.78, 8.66], "O3": [4.19, 2.91, 5.43], "O5": [5.83, 7.59, 3.05], "O7": [0.46, 7.5, 5.47], "O8": [8.4, 6.43, 10.94], "O9": [1.58, 2.34, 5.53], "O10": [2.2, 7.73, 0.39], "O11": [10.56, 7.39, 9.84], "O12": [8.66, 3.79, 3.53], "O13": [9.54, 9.95, 0.67], "O14": [0.49, 6.25, 1.9], "O15": [3.06, 5.31, 9.49], "O17": [9.17, 1.55, 11.56], "O18": [7.66, 3.42, 10.4], "O19": [2.27, 5.06, 0.28], "O20": [8.27, 8.51, 9.27], "O22": [0.73, 9.69, 1.24], "O24": [11.03, 6.08, 7.38], "O25": [3.55, 11.61, 3.07], "O26": [10.19, 3.73, 6.66], "O27": [7.39, 8.63, 4.85], "O29": [8.26, 3.74, 0.89], "O30": [2.95, 6.37, 2.47], "O31": [2.73, -0.02, 10.3], "O32": [3.14, 11.44, 7.62], "O33": [10.77, 5.06, 11.25], "O34": [10.18, 7.46, 0.34], "O35": [8.54, 2.03, 5.62], "O36": [7.33, 8.68, 11.69], "O39": [6.69, 1.7, 12.06], "O40": [8.07, 2.64, 7.86], "O41": [0.91, 11.12, 8.84], "O42": [5.72, 10.2, 3.59], "O43": [2.98, 7.21, 4.94], "O45": [9.28, 7.06, 5.68], "O46": [11.3, 11.76, 11.37], "O48": [6.65, 4.81, 8.44], "O49": [2.76, 4.32, 7.02], "O50": [1.65, 11.74, 5.46], "O51": [7.6, 9.31, 2.19], "O53": [4.0, 2.11, 3.01], "O54": [6.5, 2.48, 4.0], "O55": [11.59, 2.19, 10.88], "O56": [10.46, 11.2, 2.8], "O57": [10.22, 1.92, 8.6], "O59": [6.77, 5.23, 2.31], "O61": [11.47, 1.28, 3.89], "O62": [2.19, 6.86, 7.42], "O64": [2.01, 9.27, 6.49], "O66": [1.53, 1.51, 8.56], "O68": [4.64, 6.19, 7.61], "O69": [8.82, 1.27, 3.16], "O70": [7.44, 11.28, 0.31], "O71": [7.02, 7.13, 7.12], "O72": [10.7, 1.22, 6.38], "Si73": [8.13, 2.38, 4.14], "Si74": [8.29, 4.66, 2.22], "Si79": [3.14, 5.62, 7.95], "Si81": [0.57, 1.06, 5.3], "Si82": [2.22, 12.06, 8.79], "Si84": [1.95, 7.71, 6.08], "Si85": [2.62, 10.73, 6.25], "Si86": [10.6, 7.37, 6.53], "Si87": [0.16, 2.21, 9.12], "Si88": [10.42, 7.03, 1.87], "Si91": [2.68, 3.52, 5.63], "Si92": [7.93, 9.79, 0.68], "Si94": [10.04, 6.45, 11.08], "Si95": [10.34, 0.78, 2.85], "Si101": [3.19, 5.92, 3.97], "Si103": [7.5, 7.67, 10.42], "Si104": [4.98, 2.06, 4.33], "Si105": [9.5, 2.25, 7.0], "Si106": [7.68, 7.24, 5.66], "Si107": [6.11, 6.31, 8.21], "Au108": [1.34, 5.0, 10.5]}}], "notes_on_the_results": {"warnings": ["HSE06 often shares a hole between two O in silica, as at five of our six sites of Al there, where spin resonance finds it on one."]}}